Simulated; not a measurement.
{"formula": "Y2O2(CN2)", "space_group": "P-3m1", "property": "band gap under pressure", "method": {"name": "r²SCAN, from cells of slightly less and more volume with the shape and atoms relaxed, at 0 K", "program": "dft", "known_error": "In our tests of r²SCAN on nine mostly stiff crystals without moments, the gap's dE/d ln V was on average 1.0 eV from the measured one and its dE/dP 7 meV per GPa, though a soft crystal's error per GPa can be many times that."}, "notes": ["The remaining notes are on the crystal's structure and ground state.", "The gap in r²SCAN is typically 20 to 30% too narrow, by our tests."], "structure": {"cell": {"a": 3.708, "c": 8.18}, "sites": [["Y", "2d", "1/3", "2/3", 0.3226], ["C", "1a", 0, 0, 0], ["O", "2d", "1/3", "2/3", 0.6033], ["N", "2c", 0, 0, 0.15]], "relaxed_in": "r²SCAN", "starting_structure": "a calculated one from the Materials Project"}, "values": {"gap_slope_with_pressure_meV_per_GPa": 14.1, "gap_slope_with_log_volume_eV": -1.82, "least_direct_gap_slope_with_log_volume_eV": -2.05, "hydrostatic_bulk_modulus_GPa": 129}, "ground_state": {"method": "r²SCAN", "program": "dft", "energy_above_hull_meV_per_atom": 0, "band_gap_eV": 4.37, "magnetic_order": "none"}, "notes_on_the_results": {"notes": ["With 2% less and more volume (steps of 0.02 in ln V), and the shape and atoms relaxed, the pressure changes by +2.70 and −2.47 GPa, which is a bulk modulus of 129 GPa. Each 1% of volume changes a by 0.38% and c by 0.25%.", "The r²SCAN gap changes by +36 meV when squeezed and by −37 meV when stretched, so dE/d ln V is −1.82 eV and dE/dP is 14.1 meV per GPa.", "The least direct gap changes by +41 meV when squeezed and by −41 meV when stretched, so its dE/d ln V is −2.05 eV and its dE/dP is 15.9 meV per GPa."]}, "run_times": {"this_property": ["r²SCAN relaxation in a fixed cell, 5 runs (7 atoms, 450 k-points): from 12 s (3 steps) to 31 s (5 steps) on 4 vCPUs (Intel Xeon), summing to 1.8 min.", "r²SCAN single point with band energies, 3 runs (7 atoms, 108 k-points): from 3 s (bands at 53 k-points) to 4 s (bands at 52 k-points) on 4 vCPUs (Intel Xeon), summing to 10 s.", "Together these used 7.7 vCPU-minutes."]}}